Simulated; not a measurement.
{"fragment": "Cu(CH3C(O)CHC(CH2)O)(acac)", "formula": "CuC10H13O4", "abbreviations": {"acac": "acetylacetonate, C5H7O2"}, "face": "Cu(111)", "about": "Part of a network of reactions for the thermal atomic layer deposition of Cu on itself. The slab was cut from the crystal at rev-vdW-DF2's lattice (a = 3.608 Å), and is 6.2 Å thick, with its lowest 50% of atoms held. In rev-vdW-DF2's tests of this slab with Cl, CO and an adatom, a finer k-mesh than the energies' moved an energy of adsorption by up to 0.02 eV (1.4%), a wider cell (where the site was the same) by 0.03 eV (2.2%), and more held layers by 0.04 eV (3.0%), where the percentages are of those energies' mean size.", "method": "Plane-wave PAW DFT. rev-vdW-DF2 made the structures and vibrations, from starts that learned potentials proposed, and r²SCAN+rVV10, optB88-vdW and RPBE are single points on those structures. optB88-vdW is close kin to rev-vdW-DF2, so their agreement shows little, and RPBE has no dispersion, so it binds large fragments too weakly. A star marks what is adsorbed. Each fragment is alone in its cell on a clean face, where a film that grows is crowded and rough. Energies are electronic, with no zero-point energy unless they say so. The slab is Cu100, with its lowest 50 atoms held, in a cell of 1.41 nm² by 25 Å, with a dipole correction. Its k-mesh is 2×2 shifted for structures and 3×3 shifted for energies, which are extrapolated from a Gaussian smearing of 0.2 eV. Each energy had a search for lower electronic states. rev-vdW-DF2's also tested for a magnet, and the other methods have spin only where it found one. Free molecules and solids were relaxed in rev-vdW-DF2 too, in cells and meshes of their own, and each method has one cutoff for them and the slab. Atoms count as bonded within 1.22 times the sum of their covalent radii plus 0.1 Å, and hollows of different stacking aren't told apart. Wavenumbers are with the slab held still, so by the reduced mass the stretch of a bond to one of its atoms is too low, by up to about half where that atom is much the lighter.", "search": "The learned potential PET-MAD relaxed 112 starts, which were made by docking it at random sites. It then tried 96 changes to the lowest. Another learned potential relaxed 144 more starts. DFT relaxed 4 of the proposed structures.", "known_errors": ["Against 9 binding energies of H, O and small molecules on Ru, Rh and Ir, derived from measurements, the mean absolute error was 0.33 eV (29% of the mean size) in rev-vdW-DF2, 0.49 (43%) in r²SCAN+rVV10, 0.33 (29%) in optB88-vdW and 0.29 (25%) in RPBE. In rev-vdW-DF2, all of them were too strong. RPBE's error is mostly that of NH₃ and two alkanes, which it binds too weakly or not at all. In rev-vdW-DF2, 7 differences between them of over 0.2 eV (0.61 on average) were 25% off, and 100% had the right sign. So rev-vdW-DF2 missed our pass mark (0.2 eV and 25%, with differences under 50% off and 85% right in sign). Trends between faces are barely tested. No measured case had a halogen, a precursor or a large ligand, or was on Mo or a compound.", "In all 26 whole reactions that were checked against tabulated enthalpies (of metal halides, carbonyls and RuO₄), all four methods put the way from the gaseous precursor to the film too far uphill, by a mean 1.6 to 1.9 eV a molecule (47% to 57% of the mean size). Their spread doesn't show this error, and how it's shared among the steps is unknown.", "A random 75 early fragments were searched again, about three times as hard and from another seed. In rev-vdW-DF2 that found a state over 0.1 eV lower (3% of a mean formation energy) in 6 of them, by at most 0.8 eV. The larger ones among them had had about 50 to 65 starts on PET-MAD, where later ones have 112."], "first_starts_that_became_something_else_on_PET-MAD": {"Cu(CH3C(O)CHCH2CO)(acac)*": 1, "Cu(cyclo[C(CHC(CH3)(O))CH2O])(acac)*": 1, "Cu(CH3C(O)CHC(CH2)O)* + acac*": 1}, "formation_energy_eV": {"reaction": "Cu(solid) + 10 CH4(g) + 4 H2O(g) → Cu(CH3C(O)CHC(CH2)O)(acac)* + 17.5 H2(g)", "rev-vdW-DF2": 10.68, "r²SCAN+rVV10": 11.3, "optB88-vdW": 10.15, "RPBE": 15.04, "range": "4.89 eV, 41% of their mean size (1.15 eV without RPBE)", "signs": "agree"}, "in_rev-vdW-DF2": {"bonded": "Cu to 3 Cu; C to 1 Cu (×2); O to 1 Cu (×3)", "bonds_to_the_slab_Å": {"Cu1–Cu(s)": [2.44, 2.46, 2.79], "C2–Cu(s)": [2.08], "O6–Cu(s)": [2.13], "C7–Cu(s)": [2.2], "O20–Cu(s)": [2.04], "O28–Cu(s)": [2.01]}, "own_bonds_Å": {"C2–C5": 1.44, "Cu1–O6": 2.11, "C5–O6": 1.31, "C5–C7": 1.46, "C7–C9": 1.44, "C9–C10": 1.51, "Cu1–O14": 2.01, "C9–O14": 1.27, "C15–C19": 1.51, "C19–O20": 1.27, "Cu1–C21": 2.12, "C19–C21": 1.44, "C21–C23": 1.44, "C23–C24": 1.51, "C23–O28": 1.27}, "bader_charge_e": -1.08, "bader_charges_e": {"Cu1": 0.52, "C2": -0.18, "C5": 0.68, "O6": -1.14, "C7": -0.16, "C9": 0.82, "C10": 0.0, "O14": -1.14, "C15": 0.0, "C19": 0.8, "O20": -1.15, "C21": -0.16, "C23": 0.82, "C24": 0.0, "O28": -1.15}, "work_function_eV": {"clean": 5.04, "with_it": 4.2}, "d_band_centre_of_the_bonded_atoms_when_clean_eV": -2.45, "largest_move_of_a_slab_atom_Å": 0.16, "wavenumbers_cm-1": "21 41 63 66 71 76 82 88 90 100 108 113 127 130 154 172 196 206 207 222 230 258 293 323 362 386 391 401 497 528 529 554 605 619 641 653 700 804 806 861 895 899 905 939 981 988 992 998 1001 1005 1006 1158 1165 1203 1217 1321 1333 1338 1339 1366 1390 1398 1408 1409 1417 1419 1429 1431 1453 1492 1504 2901 2934 2938 2988 2989 3000 3002 3031 3031 3039 3044 3049 3081", "poses_and_their_eV_above_it_on_the_structures_mesh": [["Cu to 3 Cu; C to 1 Cu (×2); O to 1 Cu (×3)", 0.0], ["Cu to 2 Cu; C to 1 Cu (×2); O to 1 Cu (×2); O to 2 Cu", 0.01], ["Cu to 3 Cu; C to 1 Cu (×2); O to 1 Cu (×3)", 0.04], ["Cu to 3 Cu; C to 1 Cu (×3); O to 1 Cu (×2)", 0.05]], "structure_Å": "Cu1 0.00 0.00 1.99; C2 4.23 1.07 2.18; H3 5.12 0.57 2.58; H4 4.13 2.11 2.48; C5 3.00 0.32 2.24; O6 1.86 0.97 2.18; C7 3.04 -1.13 2.33; H8 4.04 -1.53 2.53; C9 1.98 -1.95 2.85; C10 2.34 -3.30 3.42; H11 3.32 -3.65 3.07; H12 1.57 -4.03 3.16; H13 2.37 -3.22 4.52; O14 0.76 -1.62 2.91; C15 -2.80 -1.24 3.65; H16 -2.99 -2.06 2.95; H17 -1.93 -1.49 4.27; H18 -3.69 -1.14 4.29; C19 -2.61 0.04 2.87; O20 -3.48 0.29 1.98; C21 -1.50 0.89 3.20; H22 -0.95 0.59 4.10; C23 -1.38 2.28 2.86; C24 -0.27 3.09 3.49; H25 0.42 3.41 2.69; H26 -0.70 4.00 3.93; H27 0.30 2.53 4.24; O28 -2.16 2.88 2.06; Cu(s) 0.49 -1.24 -0.07; Cu(s) -0.78 1.02 -0.09; Cu(s) 1.70 1.07 0.05; Cu(s) 4.38 1.06 0.11; Cu(s) 3.06 -1.27 0.13; Cu(s) -3.33 1.03 0.09; Cu(s) -2.04 3.27 0.09"}, "run_times": ["a search for a fragment's poses with the learned potential PET-MAD (128 atoms): 1,263 s on 16 vCPUs (Intel Xeon).", "relaxations with a learned potential, and not DFT (128 atoms): 49 s on one shared H100.", "rev-vdW-DF2 relaxation of a slab, 5 runs (100 to 128 atoms): 52 to 2,868 s each on 16 vCPUs (AMD EPYC, Intel Xeon).", "rev-vdW-DF2 single point on a slab, with a search for lower electronic states, 2 runs (100 atoms): 39 to 812 s each on 16 vCPUs (AMD EPYC, Intel Xeon).", "r²SCAN+rVV10 single point on a slab, with a search for lower electronic states, 2 runs (100 to 128 atoms): 264 to 500 s each on 16 vCPUs (AMD EPYC, Intel Xeon).", "optB88-vdW single point on a slab, with a search for lower electronic states, 2 runs (100 to 128 atoms): 194 to 212 s each on 16 vCPUs (Intel Xeon).", "RPBE single point on a slab, with a search for lower electronic states, 2 runs (100 to 128 atoms): 118 to 162 s each on 16 vCPUs (Intel Xeon).", "a run of the DFT code that needed more memory, 2 runs (128 atoms): 821 to 1,992 s each on 16 vCPUs (Intel Xeon).", "rev-vdW-DF2 single point on a slab, with a search for lower electronic states, 2 runs (128 atoms): 518 to 603 s each on 32 vCPUs (AMD EPYC, Intel Xeon).", "rev-vdW-DF2 force constants of an adsorbate by finite differences in the DFT code, 5 runs (128 atoms): 727 to 3,248 s each on 16 vCPUs (AMD EPYC, Intel Xeon)."]}